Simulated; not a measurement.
{"formula": "Ru", "space_group": "Fmm2", "property": "Mössbauer parameters", "of": {"nucleus": "99Ru"}, "method": {"name": "r²SCAN", "program": "dft", "known_error": "In our tests its isomer shifts missed 11 measured ones by 0.06 mm/s on average, of a range of 1.9."}, "notes": ["The parameters are for atoms at rest. Velocities are for the γ ray of 89.4 keV. The coupling is eQVzz, for the excited level's tabulated quadrupole moment Q of +231 mb (Stone, IAEA, INDC(NDS)-0833, 2021). A site's number counts its element's sites in the structure's order.", "The isomer shift is against Ru metal, from the density at the nucleus by a straight line that is fitted to the measured shifts of 11 sites. Four of those are complex ions, which we calculated in salts of our own choice. We haven't compared this nucleus's calculated couplings with measured ones."], "structure": {"cell": {"a": 2.702, "b": 13.008, "c": 4.66}, "sites": [["Ru", "4a", 0, 0, 0], ["Ru", "8c", 0, 0.161, 0.3253]], "relaxed_in": "r²SCAN", "starting_structure": "a calculated one from the Alexandria database"}, "values": {"sites": {"Ru1": {"isomer_shift_mm_per_s": 0.07, "quadrupole_coupling_mm_per_s": -0.17, "Vzz_1e21_V_per_m2": -2.19, "asymmetry": 0.09, "Vzz_axis": "along b"}, "Ru2": {"isomer_shift_mm_per_s": 0.01, "quadrupole_coupling_mm_per_s": -0.18, "Vzz_1e21_V_per_m2": -2.31, "asymmetry": 0.38, "Vzz_axis": "along a (towards a neighbouring Ru)"}}, "mean_isomer_shift_mm_per_s": 0.03}, "ground_state": {"method": "r²SCAN", "program": "dft", "energy_above_hull_meV_per_atom": 116, "magnetic_order": "none"}, "notes_on_the_results": {"notes": ["By Löwdin's projections, Ru1's d orbitals hold 7.16 electrons, and dxy + dx²−y² − (dxz + dyz)/2 − dz² is +0.02, with z along the axis of Vzz; Ru2's d orbitals hold 7.19 electrons, and dxy + dx²−y² − (dxz + dyz)/2 − dz² is −0.02, with z along the axis of Vzz. These counts move charge from anions to cations, so they compare only between sites with like neighbours, and to about 0.03 electron. A positive imbalance makes Vzz more positive, but uneven p orbitals, which aren't counted, often outweigh it.", "The remaining notes are on the crystal's structure and ground state.", "Another structure of this formula, a measured one (COD 9017842) in space group P6_3/mmc, lies 114 meV per atom below the crystal."]}, "run_times": {"this_property": ["r²SCAN single point with electric field gradients (3 atoms, 25,920 k-points): 36 s on 16 vCPUs (AMD EPYC).", "r²SCAN single point with electric field gradients (3 atoms, 10,000 k-points): 47 s on 4 vCPUs (AMD EPYC).", "r²SCAN single point (3 atoms, 5,145 k-points): 38 s on 4 vCPUs (AMD EPYC).", "Together these used 15 vCPU-minutes."]}}